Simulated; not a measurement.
{"formula": "RbAgS", "space_group": "Cmcm", "property": "spin–orbit splittings at the band edges", "method": {"name": "r²SCAN with spin–orbit coupling", "program": "dft", "known_error": "In our tests on 11 semiconductors with no atom heavier than tellurium, r²SCAN's split-off energies were typically 5% under the measured ones (in Carrier and Wei, arXiv:cond-mat/0403409), while its gaps are usually too narrow, and its spin splittings have had only one test against measurement (Sakano et al., arXiv:1205.3005)."}, "notes": ["The bands, and so the gap, were made self-consistent with spin–orbit coupling, with no atom moved.", "The crystal has an inversion, which with time reversal keeps every level twofold, so no band's spins are split.", "Coordinates of k are in the reciprocal axes of the conventional cell.", "The remaining notes are on the crystal's structure and ground state.", "r²SCAN+rVV10 puts Cu's and Ag's filled d levels too high, so such a compound's gap is typically 0.6 to 1.1 eV too narrow, and can close."], "values": {"r²SCAN_gap_without_the_coupling_eV": 2.42, "r²SCAN_gap_with_the_coupling_eV": 2.41, "valence_top_at": "zone-boundary point k = (0, 1, 0)", "conduction_bottom_at": "near k = (0, 0.11, 0)", "valence_spin_splitting_meV": 0, "valence_spin_splitting_coefficient_α_eV_Å": 0, "conduction_spin_splitting_meV": 0, "conduction_spin_splitting_coefficient_α_eV_Å": 0}, "structure": {"cell": {"a": 6.591, "b": 8.298, "c": 6.242}, "sites": [["Rb", "4c", 0, 0.3744, 0.25], ["Ag", "4a", 0, 0, 0], ["S", "4c", 0, 0.7858, 0.25]], "relaxed_in": "r²SCAN+rVV10", "starting_structure": "a calculated one from the Open Quantum Materials Database"}, "ground_state": {"method": "r²SCAN+rVV10", "program": "dft", "energy_above_hull_meV_per_atom": 0, "magnetic_order": "none"}, "notes_on_the_results": {"notes": ["Without the coupling, neither edge is a threefold level that lies clear of the other bands, so no split-off energy is given.", "The remaining notes are on the crystal's structure and ground state.", "An estimate puts this formula's other structure higher. It rests on a stored DFT result in the DFT code's r²SCAN, shifted by a fit to the scale of the DFT code's r²SCAN+rVV10. Only the shift depends on a structure that a learned potential relaxed."]}, "run_times": {"this_property": ["r²SCAN single point, 2 runs (6 atoms): 6 s (60 k-points) and 14 s (216 k-points) on 4 vCPUs (Intel Xeon).", "r²SCAN single point with band energies, 3 runs (6 atoms, 60 k-points): from 5 s (bands at 10 k-points) to 17 s (bands at 79 k-points) on 4 vCPUs, summing to 28 s.", "r²SCAN+SOC single point with band energies (6 atoms, 60 k-points, with a search for the band edges over many further k-points): 7 s on 16 vCPUs (AMD EPYC).", "Together these used 5.1 vCPU-minutes."]}}